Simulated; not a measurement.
{"formula": "Ca2Au3ZnAl4", "space_group": "P-4m2", "property": "Bader charges", "method": {"name": "r²SCAN, with Bader's analysis of the density", "program": "our DFT code", "known_error": "In our tests on over 100 crystals, our DFT code's and VASP's mean charges of an element differed by 0.01 e in the median, and by about 0.3 e at most, in perchlorates, where our DFT code's match a calculation with all the electrons."}, "notes": ["Sites are numbered by element in the order of the structure's list, and are given only where an element's atoms differ by 0.05 e or more.", "A Bader charge is not an oxidation state: in a salt it's usually smaller, and in an alloy it also counts how the atoms share the space.", "Our own script averages the atoms' charges, and gives any maximum of the density on a bond between two like atoms of a non-metal or metalloid to those atoms.", "Electrons between the atoms, as in an electride, count as an atom's unless the density has a maximum there.", "The values leave out spin–orbit coupling."], "structure": {"cell": {"a": 4.303, "c": 10.723}, "sites": [["Ca", "2g", 0, 0.5, 0.2472], ["Au", "1a", 0, 0, 0], ["Au", "2g", 0, 0.5, 0.6334], ["Zn", "1b", 0.5, 0.5, 0], ["Al", "1c", 0.5, 0.5, 0.5], ["Al", "1d", 0, 0, 0.5], ["Al", "2g", 0, 0.5, 0.8678]], "relaxed_in": "r²SCAN", "starting_structure": "a calculated one from the Alexandria database"}, "values": {"mean_charges_e": {"Ca": 1.43, "Au": -2.68, "Zn": -0.7, "Al": 1.47}, "charges_of_unlike_sites_e": {"Au1": -2.13, "Au2": -2.96, "Al1": 1.65, "Al2": 1.64, "Al3": 1.3}, "mean_basin_volumes_Å3": {"Ca": 14.3, "Au": 35.8, "Zn": 21.2, "Al": 10.4}}, "ground_state": {"method": "r²SCAN", "program": "our DFT code", "energy_above_hull_meV_per_atom": 20, "magnetic_order": "none"}, "run_times": {"this_property": ["Our DFT code, r²SCAN single point with Bader charges (10 atoms, 432 k-points): 40 s on 4 vCPUs (AMD EPYC)."]}}